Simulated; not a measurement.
{"material": "A free film of monoclinic (P2₁/c) ZrO2 with (001) faces, 4 layers of cations thick, at its crystal's own lattice, bare", "series": ["A free film of monoclinic (P2₁/c) ZrO2 with (001) faces, at its crystal's own lattice, bare. What changes is the thickness.", "A free film of a compound in the phase monoclinic (P2₁/c) with (001) faces, 4 layers of cations thick, at its crystal's own lattice, bare. What changes is the compound.", "A free film of monoclinic (P2₁/c) ZrO2 with (001) faces, 4 layers of cations thick, bare. What changes is the strain.", "A free film of monoclinic (P2₁/c) ZrO2 with (001) faces, 4 layers of cations thick, at its crystal's own lattice, with both faces ended alike. What changes is the ending.", "A free film of ZrO2 with faces that come from the fluorite cube's {100}, 4 layers of cations thick, at its crystal's own lattice, bare. What changes is the phase and its face."], "method": "Plane-wave PAW DFT in VASP 6.6.1, with static nuclei and a 600 eV cutoff, on a neutral periodic film of Zr8O16 with 14 Å of vacuum and a dipole correction. It was cut from the crystal's r²SCAN+rVV10 structure (indexed on a cell of 5.130, 5.234 and 5.291 Å at 90.0°, 99.1° and 90.0°), with a face of 5.130 × 5.234 Å at 90.0°. Energies are on a 2×2 k-mesh that is shifted off Γ. Levels are on a 2×2 one with Γ, which can miss a band's edge, and so are HSE06's energies, as differences from r²SCAN+rVV10's. One-shot HSE06 is HSE06's energy and levels on r²SCAN+rVV10's orbitals, without self-consistency. There is no vibrational energy, substrate or electrode. The learned potential PET-MAD, with an electrostatic term of ours, relaxed 162 arrangements of a face on 1 cut between the layers of cations, with the inside held, and then 10 whole films. It also relaxed 3 starts made from the forms that like films take at another thickness or strain, in a smaller cell or in a like compound. With steps from PET-MAD, r²SCAN+rVV10 relaxed 1 structure. No larger cell was searched, and no other phase unless this film or a like one fell into it. Every atom was free, with no symmetry. The other functionals' values are single points on that structure and on its crystal's. By our own marks, a film keeps its phase if at most a twentieth of its middle layers' bonds break, as few are new, and as vectors they lie within 0.42 Å of the crystal's on average. A bond that moves by over 1.2 Å counts as broken.", "known_errors": ["r²SCAN+rVV10's bare surface energies, as means over Wulff shapes, against 17 measured on oxides, nearly all by calorimetry on powders: 28% off on average (our mark is 25%), and 7 are too large in size; the changes between them are 79% off (mark 50%), and 37 of 49 go the right way. This missed our marks. The measurements disagree too: monoclinic ZrO2 has 3.45 J/m² by its heat of solution (Radha et al., 2009), and 1.93 by that of adsorbing water (Drazin and Castro, 2015).", "r²SCAN+rVV10's shifts of the outer atoms, against 18 from diffraction on TiO2, Al2O3, MgO and ZnO: 64% off on average (our mark is 40%), and 12 are too large in size; 16 of 18 have the right sign. This missed our marks.", "The crystals' ionisation energies in HSE06, one-shot or self-consistent, against 9 from photoemission on oxides and GaN: 7% off on average (our mark is 10%), and 3 are too large in size; the changes between them are 71% off (mark 50%), and 24 of 27 go the right way. This missed our marks.", "A search with twice the effort, from another seed, found a lower form, by over 0.02 J/m², in 0 of 40 bare films that keep their phase. The largest gain was 0.00 J/m², or 0% of their mean surface energy.", "The records give the forms so found, but a film with no such start may have missed as much.", "In PBEsol, Quantum ESPRESSO's energies for each area differ from VASP's by 1.1% on average, in 82 of our bare films.", "On average over the 319 of our bare ZrO2 films that had both, one-shot HSE06 differs from self-consistent HSE06 by 0.2% in the energy for each area, +0.05 eV (+0.6%) in the ionisation energy and +0.12 eV (+2.4%) in the gap."], "thickness_at_the_crystal's_density_nm": 1.04, "r²SCAN+rVV10_phase": "Of the 42 bonds that its middle has as cut, it has broken 0, and it has made 0 new. As vectors they lie 0.29 Å from the crystal's. The coordination there is 6.0. So it keeps its phase.", "energies": {"about": "The film's energy over that of its crystal, for the area of its two faces, so it's their mean.", "surface_energy_J_per_m2": {"r²SCAN+rVV10": 1.792, "r²SCAN": 1.553, "PBEsol": 1.522, "LDA": 1.814, "one-shot HSE06": 1.449, "HSE06": 1.45, "spread_as_percent_of_the_main_value": 20}, "the_compound's_usual_phase": "monoclinic (P2₁/c)", "the_film's_energy_over_that_phase's_crystal_meV_per_cation": {"r²SCAN+rVV10": 750.7, "r²SCAN": 650.4, "PBEsol": 637.4, "LDA": 759.8, "one-shot HSE06": 607.2, "HSE06": 607.5}}, "r²SCAN+rVV10_stress": {"about": "The film's stress beyond its crystal's, as the mean of its two faces. It's positive where a face would shrink, and x is along the cell's first axis.", "surface_stress_N_per_m": {"xx": 2.71, "yy": 4.06, "xy": 5.3}}, "levels_eV": {"the_top's_vacuum_over_the_bottom's": {"r²SCAN+rVV10": 0.0, "r²SCAN": 0.0, "PBEsol": 0.0, "LDA": 0.0, "HSE06": 0.0}, "about_the_edges": "Against the vacuum beside each face. The film's own edges are its last filled and first empty levels, wherever in the film they lie. The crystal's edges are those of the bulk, placed by the mean potential at the middle layers' cations, so they leave out surface states and confinement.", "the_film's_own_edges": {"r²SCAN+rVV10": {"top": {"ionisation_energy": 7.34, "electron_affinity": 3.37}, "bottom": {"ionisation_energy": 7.34, "electron_affinity": 3.37}, "gap": 3.97}, "one-shot HSE06": {"top": {"ionisation_energy": 8.1, "electron_affinity": 2.93}, "bottom": {"ionisation_energy": 8.1, "electron_affinity": 2.93}, "gap": 5.17}, "HSE06": {"top": {"ionisation_energy": 8.05, "electron_affinity": 3.0}, "bottom": {"ionisation_energy": 8.05, "electron_affinity": 3.0}, "gap": 5.05}}, "the_crystal's_edges": {"r²SCAN+rVV10": {"top": {"ionisation_energy": 7.64, "electron_affinity": 3.5}, "bottom": {"ionisation_energy": 7.64, "electron_affinity": 3.5}, "gap": 4.14}, "one-shot HSE06": {"top": {"ionisation_energy": 8.38, "electron_affinity": 3.06}, "bottom": {"ionisation_energy": 8.38, "electron_affinity": 3.06}, "gap": 5.31}, "HSE06": {"top": {"ionisation_energy": 8.36, "electron_affinity": 3.13}, "bottom": {"ionisation_energy": 8.36, "electron_affinity": 3.13}, "gap": 5.22}}}, "r²SCAN+rVV10_structure": {"about": "Coordinations are Hoppe's effective ones, with their weighted bond lengths. An anion's charge is Bader's, with its hydrogens'. A face's anions are those down to 1.2 Å under its outer layer of cations.", "space_group_within_0.05_A": "P-1", "its_cut_leaves_two_like_faces": true, "the_crystal": {"coordination": 6.7, "bond_A": 2.143, "bader_charge_e": 2.67, "anions": ["4 O on 3 cations at 2.10 Å, -1.31 e", "4 O on 4 cations at 2.21 Å, -1.36 e"]}, "layers_of_cations_from_the_top": {"coordination": [4.8, 6.0, 6.0, 4.8], "bond_A": [2.062, 2.119, 2.119, 2.063], "bader_charge_e": [2.6, 2.67, 2.67, 2.6]}, "spacings_between_them_A": [2.668, 2.669, 2.667], "their_changes_from_the_crystal's_percent": [2.1, 2.2, 2.1], "each_face's_anions_and_any_foreign_ones_inside": {"top": ["2 O on 2 cations at 2.04 Å, -1.28 e", "1 O on 3 cations at 2.07 Å, -1.30 e", "1 O on 4 cations at 2.26 Å, -1.37 e"], "bottom": ["2 O on 2 cations at 2.04 Å, -1.27 e", "1 O on 3 cations at 2.08 Å, -1.30 e", "1 O on 4 cations at 2.26 Å, -1.37 e"]}, "cell_A": [[5.13, 0.0, 0.0], [0.0, 5.234, 0.0], [0.0, 0.0, 24.0]], "fractional_positions": {"O": "0.5588 0.7139 0.7080; 0.0957 0.2041 0.6982; 0.0502 0.7123 0.6378; 0.6313 0.2495 0.6251; 0.5821 0.7631 0.5991; 0.1703 0.3017 0.5845; 0.1134 0.7989 0.5271; 0.7140 0.2546 0.5108; 0.6486 0.7451 0.4892; 0.2491 0.2007 0.4730; 0.1921 0.6977 0.4155; 0.7802 0.2363 0.4009; 0.7308 0.7497 0.3749; 0.3119 0.2869 0.3622; 0.2663 0.7950 0.3018; 0.8033 0.2851 0.2920", "Zr": "0.8009 0.9560 0.6706; 0.3283 0.4636 0.6629; 0.8672 0.5428 0.5620; 0.4142 0.0455 0.5492; 0.9484 0.9542 0.4508; 0.4954 0.4569 0.4380; 0.0337 0.5354 0.3371; 0.5610 0.0431 0.3294"}}, "run_times": ["a crystal's r²SCAN+rVV10 relaxation in VASP, with steps from PET-MAD, 10 runs (12 to 24 atoms): 274 to 1,537 s each on 16 vCPUs (AMD EPYC, Intel Xeon).", "a search of the faces with the learned potential PET-MAD, 2 runs (24 atoms): 89 to 243 s each on 16 vCPUs (AMD EPYC, Intel Xeon).", "a film's r²SCAN+rVV10 relaxation in VASP, with steps from PET-MAD (24 atoms): 290 s on 16 vCPUs (AMD EPYC).", "relaxations with the learned potential PET-MAD (24 atoms): 30 s on 8 vCPUs (AMD EPYC).", "a film's single points in VASP, in r²SCAN+rVV10, r²SCAN, PBEsol and the LDA, with Bader's charges by critic2 (24 atoms): 282 s on 16 vCPUs (AMD EPYC).", "a film's one-shot HSE06 single point in VASP, after one in r²SCAN+rVV10 (24 atoms): 265 s on 16 vCPUs (AMD EPYC).", "a film's HSE06 single point in VASP, after one in r²SCAN+rVV10 (24 atoms): 1,184 s on 16 vCPUs (AMD EPYC).", "a crystal's single points in VASP, in r²SCAN+rVV10, r²SCAN, PBEsol and the LDA, with Bader's charges by critic2 (12 atoms): 157 s on 8 vCPUs (Intel Xeon).", "a crystal's one-shot HSE06 single point in VASP, after one in r²SCAN+rVV10, 2 runs (12 atoms): 108 to 197 s each on 8 vCPUs (AMD EPYC, Intel Xeon).", "a crystal's HSE06 single point in VASP, after one in r²SCAN+rVV10 (12 atoms): 645 s on 16 vCPUs (Intel Xeon).", "a crystal's single points in VASP, in r²SCAN+rVV10, r²SCAN, PBEsol and the LDA, with Bader's charges by critic2 (12 atoms): 179 s on 16 vCPUs (AMD EPYC).", "a crystal's HSE06 single point in VASP, after one in r²SCAN+rVV10 (12 atoms): 1,148 s on 32 vCPUs (AMD EPYC).", "a crystal's r²SCAN+rVV10 relaxation in VASP, with steps from PET-MAD, 2 runs (12 atoms): 330 to 446 s each on 8 vCPUs (Intel Xeon)."]}